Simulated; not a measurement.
{"formula": "Mg6Sb2PN", "space_group": "Fm-3m", "property": "band gap", "method": {"name": "HSE06, without phonons or spin–orbit coupling, but for the values that name the coupling", "program": "dft", "known_error": "In our tests on 150 semiconductors to which it gave 1 to 4 eV, HSE06 missed the measured gap by 0.3 eV on average, and was up to about 1 eV too narrow in ionic ones."}, "notes": ["The change that spin–orbit coupling makes to the gap is from HSE06 made self-consistent with it.", "In our tests on 16 gaps under 4 eV, HSE06 with the coupling was 0.2 eV narrower than measured on average, and it can be 1 eV narrower in an ionic crystal."], "values": {"band_gap_eV": 1.22, "gap_type": "direct", "valence_top_at": "Γ", "conduction_bottom_at": "Γ", "least_direct_gap_eV": 1.22, "band_gap_with_spin_orbit_eV": 1.07, "least_direct_gap_with_spin_orbit_eV": 1.07}, "structure": {"cell": {"a": 9.176}, "sites": [["Mg", "24e", 0.2693, 0, 0], ["Sb", "8c", 0.25, 0.25, 0.25], ["P", "4a", 0, 0, 0], ["N", "4b", 0.5, 0.5, 0.5]], "relaxed_in": "r²SCAN", "starting_structure": "a calculated one from the Alexandria database"}, "ground_state": {"method": "r²SCAN", "program": "dft", "energy_above_hull_meV_per_atom": 65, "band_gap_eV": 1.1, "band_gap_with_spin_orbit_eV": 0.96, "magnetic_order": "none"}, "run_times": {"this_property": ["HSE06 single point with band energies (10 atoms, 5×5×5 k-mesh, bands at 4 k-points): 25 s on 16 vCPUs (AMD EPYC).", "HSE06 single point (10 atoms, 3×3×3 k-mesh): 7 s on 16 vCPUs (AMD EPYC).", "HSE06+SOC single point (10 atoms, 3×3×3 k-mesh): 22 s on 16 vCPUs (AMD EPYC).", "Together these used 14 vCPU-minutes."]}}